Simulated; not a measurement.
{"formula": "SrCaPd2", "space_group": "Amm2", "property": "orbital make-up of the electronic states", "method": {"name": "r²SCAN, with Löwdin's projections of the states", "program": "our DFT code", "known_error": "In our tests on 61 crystals, our DFT code and VASP agreed within 0.05 eV on a centre and 1 point on a share nine times in ten, but another choice of orbitals often changes a share by 10 to 60% of itself, and typically moves a centre by 0.1 eV, or by 0.3 for an early metal's d and 0.7 for a metal's p."}, "notes": ["Our DFT code projects the states on free atoms' orbitals, made orthogonal by Löwdin's method, and our own script averages over energy, so counts and shares are approximate.", "A shell's centre is the mean energy of the middle 80% of its filled states, over all its element's atoms, and its marks are the means around their 10% and 90% points. Its count includes its share of the bonds, so a formally empty shell has one too.", "Energies are from the Fermi level, and states are counted down to −12 eV. A shell may have gaps between its marks, so its centre is a mean and needn't be a level. Weight in a distant band can pull a mark far out, and the centre too.", "Densities of states are of both spins, and are converged to about 5%, except beside narrow peaks and in dips. Those at the Fermi level are averaged over about 0.1 eV, so beside a steep edge they take in its tail.", "The empty d shells of Sr and Ca are projected on for the shares, and not for the counts.", "The d shells of Sr and Ca are wide enough to take in part of the neighbours' states, so their weight at the Fermi level can be too high."], "caution": "Some of these results are doubtful; see the notes after them.", "values": {"filled_shells": {"Pd 4d": {"electrons_per_atom": 9.7, "centre_eV": -2.44, "lower_mark_eV": -3.3, "upper_mark_eV": -1.5}}, "states_at_the_fermi_level_per_eV_per_atom": 0.29, "mean_states_per_eV_per_atom_in_ranges_from_the_fermi_level": {"−1.5 to 0 eV": 0.64, "−0.3 to 0 eV": 0.36, "0 to 0.3 eV": 0.2, "0 to 1.5 eV": 0.41}, "shares_at_the_fermi_level_percent": {"Sr 4d": 26, "Pd 4d": 17, "Ca 3d": 16, "the rest": 41}, "states_at_the_fermi_level_per_eV_per_atom_of_its_element": {"Sr 4d": 0.3, "Ca 3d": 0.19, "Pd 4d": 0.1}}, "structure": {"cell": {"a": 4.449, "b": 4.091, "c": 11.081}, "sites": [["Sr", "2a", 0, 0, 0], ["Ca", "2b", 0.5, 0, 0.2781], ["Pd", "2a", 0, 0, 0.7193], ["Pd", "2b", 0.5, 0, 0.5728]], "relaxed_in": "r²SCAN", "starting_structure": "a calculated one from the Alexandria database"}, "ground_state": {"method": "r²SCAN", "program": "our DFT code", "energy_above_hull_meV_per_atom": 16, "magnetic_order": "none"}, "notes_on_the_results": {"notes": ["Within 1.5 eV of the Fermi level the density of states, per eV and atom and averaged over about 0.1 eV, is highest (1.55) at −1.40 eV. Within 1.5 eV of the Fermi level it is lowest (0.20) at +0.20 eV.", "The rest of the states lies in shells that aren't named, such as most elements' outer s, or in no orbital, as between the atoms. At the Fermi level it is so large that the named shells are a poor description. Most metals' empty p shells aren't projected on, so their neighbours' counts and shares take in part of that weight."]}, "run_times": {"this_property": ["Our DFT code, r²SCAN single point with density of states, 2 runs (4 atoms, 648 k-points, 4,335-point k-mesh for the density of states): 24 to 32 s each on 16 vCPUs (AMD EPYC).", "Of these, the runs added for the analysis of the shells (methods run: r²SCAN) used 6.4 vCPU-minutes.", "Of these, the runs added for the analysis of the Fermi level (methods run: r²SCAN) used 8.5 vCPU-minutes.", "A calculation may also rest on runs that weren't added for it."]}}